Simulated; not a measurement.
{"material": "amorphous Ta₀.₈Mg₀.₂O₁.₆N₀.₄ on GaN", "family": "amorphous insulators on GaN and silicon carbide", "design": {"channel": "GaN", "host": "Ta", "guest": "Mg", "share": 0.2, "nitrogen": 0.2}, "what": "one periodic stack of amorphous Ta₀.₈Mg₀.₂O₁.₆N₀.₄ and GaN(0001), with two interfaces", "formula": "Ga120Mg7Ta28H18N136O62", "method": "Quenched from the melt with the learned potential PET-MAD, and partly relaxed in r²SCAN with the channel's inner planes held. The barriers use this stack's line-up, HSE06 edges for the channel, and dielectric-dependent PBE0 edges for the vibrating glass. The channel is two mirrored halves, whose backs are capped with hydrogen and face each other across a gap.", "check_against_measurements": {"summary": "Barriers for holes were compared with 18 photoemission values from three groups, mostly of simple oxides on GaN. A change of insulator within one group's values was 0.63 eV off, against 1.03 eV for predicting no change, but among the metal oxides alone it was hardly better than predicting no change. Barriers for electrons failed the same check (1.6 eV off, no better than no change), and oxynitrides, the interface's own dipole and the other properties are unchecked.", "properties": {"barrier for holes": {"bar": "missed, with an error in a change of 0.63 eV, where 0.5 was allowed and predicting no change gives 1.03", "least_change_taken_as_resolved": "0.65 eV"}}, "failed": {"barrier for electrons": "an error in a change of 1.63 eV, against a bar of 0.50 and 1.60 for predicting no change"}}, "known_limit": "Against 12 measured cases on GaN and SiC, ten of this method's conduction edges were within about 0.8 eV, as often high as low. MgO's was about 3 eV too low, and that of an oxide of Al and Ti 1.5 eV too high. So a change in the barrier for electrons between insulators was no better than predicting none.", "caveats": ["By our own rule, a cell is partly crystallised if its cations' strongest Bragg peak is over half a perfect crystal's. Glassy ones have 0.15 to 0.4 of it, and some lie between.", "The hybrid's gaps of these glasses can miss those of real films by about 2 eV either way. Silica's is 9.9 eV against a measured 8.9 (Afanas'ev and Stesmans, 2000), and MgO's barriers on GaN are 2.3 eV for holes and 0.1 for electrons, against a measured 1.2 and 2.8 (Supardan and colleagues, 2019)."], "against_photoemission": "This very pair wasn't compared. In the check's Ta₂O₅ on GaN, the insulator's conduction edge over the channel's valence edge is 0.78 eV above one group's measured value, and the barrier for holes is 0.44 eV above one group's measured value. Nitrogen moves the valence edge, and this design may miss by another amount.", "quench_ps": 13.8, "partly_crystallised": false, "strongest_bragg_peak_of_the_cations": 0.397, "barriers_ev": {"electrons": 0.946, "holes": 0.349}, "r2scan_gap_at_one_k_point_ev": 1.719, "largest_force_left_ev_angstrom": 0.105, "structure_from_learned_potential": {"lattice_angstrom": [[9.567, 5.524, 0.0], [-9.567, 5.524, 0.0], [0.0, 0.0, 44.414]], "sites_fractional": [["Ga", 0.9998, 0.5018, 0.6316], ["Ga", 0.1676, 0.8345, 0.6293], ["Ga", 0.003, 0.0034, 0.6315], ["Ga", 0.1674, 0.3348, 0.6315], ["Ga", 0.3338, 0.6637, 0.6324], ["Ga", 0.3377, 0.1686, 0.6285], ["Ga", 0.4962, 0.4947, 0.6303], ["Ga", 0.6712, 0.8349, 0.6312], ["Ga", 0.503, 0.0007, 0.6313], ["Ga", 0.6688, 0.3363, 0.6326], ["Ga", 0.8355, 0.6695, 0.634], ["Ga", 0.8323, 0.1721, 0.6336], ["N", 0.1689, 0.6675, 0.6172], ["N", 0.3357, 0.999, 0.6161], ["N", 0.1691, 0.1691, 0.6174], ["N", 0.3328, 0.4988, 0.6162], ["N", 0.5015, 0.8318, 0.6179], ["N", 0.5042, 0.3343, 0.6157], ["N", 0.667, 0.6655, 0.6184], ["N", 0.8355, 0.0057, 0.618], ["N", 0.6664, 0.1688, 0.6173], ["N", 0.8342, 0.5039, 0.6176], ["N", 0.0005, 0.8353, 0.617], ["N", 0.9987, 0.3338, 0.6175], ["Ga", 0.1671, 0.6662, 0.5732], ["Ga", 0.334, 0.9996, 0.5726], ["Ga", 0.1666, 0.1672, 0.5732], ["Ga", 0.3331, 0.4998, 0.5729], ["Ga", 0.4999, 0.8327, 0.5736], ["Ga", 0.5015, 0.3338, 0.5725], ["Ga", 0.6672, 0.6665, 0.5738], ["Ga", 0.8337, 0.0016, 0.5737], ["Ga", 0.667, 0.1674, 0.5735], ["Ga", 0.8333, 0.5007, 0.5738], ["Ga", 0.9994, 0.8332, 0.5732], ["Ga", 0.9992, 0.333, 0.5736], ["N", 0.0, 0.5, 0.5588], ["N", 0.1667, 0.8333, 0.5588], ["N", 0.0, 0.0, 0.5588], ["N", 0.1667, 0.3333, 0.5588], ["N", 0.3333, 0.6667, 0.5588], ["N", 0.3333, 0.1667, 0.5588], ["N", 0.5, 0.5, 0.5588], ["N", 0.6667, 0.8333, 0.5588], ["N", 0.5, 0.0, 0.5588], ["N", 0.6667, 0.3333, 0.5588], ["N", 0.8333, 0.6667, 0.5588], ["N", 0.8333, 0.1667, 0.5588], ["Ga", 0.0, 0.5, 0.5148], ["Ga", 0.1667, 0.8333, 0.5148], ["Ga", 0.0, 0.0, 0.5148], ["Ga", 0.1667, 0.3333, 0.5148], ["Ga", 0.3333, 0.6667, 0.5148], ["Ga", 0.3333, 0.1667, 0.5148], ["Ga", 0.5, 0.5, 0.5148], ["Ga", 0.6667, 0.8333, 0.5148], ["Ga", 0.5, 0.0, 0.5148], ["Ga", 0.6667, 0.3333, 0.5148], ["Ga", 0.8333, 0.6667, 0.5148], ["Ga", 0.8333, 0.1667, 0.5148], ["N", 0.1667, 0.6667, 0.5004], ["N", 0.3333, 1.0, 0.5004], ["N", 0.1667, 0.1667, 0.5004], ["N", 0.3333, 0.5, 0.5004], ["N", 0.5, 0.8333, 0.5004], ["N", 0.5, 0.3333, 0.5004], ["N", 0.6667, 0.6667, 0.5004], ["N", 0.8333, 1.0, 0.5004], ["N", 0.6667, 0.1667, 0.5004], ["N", 0.8333, 0.5, 0.5004], ["N", 0.0, 0.8333, 0.5004], ["N", 1.0, 0.3333, 0.5004], ["Ga", 0.1667, 0.6667, 0.4563], ["Ga", 0.3333, 1.0, 0.4563], ["Ga", 0.1667, 0.1667, 0.4563], ["Ga", 0.3333, 0.5, 0.4563], ["Ga", 0.5, 0.8333, 0.4563], ["Ga", 0.5, 0.3333, 0.4563], ["Ga", 0.6667, 0.6667, 0.4563], ["Ga", 0.8333, 1.0, 0.4563], ["Ga", 0.6667, 0.1667, 0.4563], ["Ga", 0.8333, 0.5, 0.4563], ["Ga", 0.0, 0.8333, 0.4563], ["Ga", 1.0, 0.3333, 0.4563], ["N", 0.0, 0.5, 0.4419], ["N", 0.1667, 0.8333, 0.4419], ["N", 0.0, 0.0, 0.4419], ["N", 0.1667, 0.3333, 0.4419], ["N", 0.3333, 0.6667, 0.4419], ["N", 0.3333, 0.1667, 0.4419], ["N", 0.5, 0.5, 0.4419], ["N", 0.6667, 0.8333, 0.4419], ["N", 0.5, 0.0, 0.4419], ["N", 0.6667, 0.3333, 0.4419], ["N", 0.8333, 0.6667, 0.4419], ["N", 0.8333, 0.1667, 0.4419], ["Ga", 0.0, 0.5, 0.3978], ["Ga", 0.1667, 0.8333, 0.3978], ["Ga", 0.0, 0.0, 0.3978], ["Ga", 0.1667, 0.3333, 0.3978], ["Ga", 0.3333, 0.6667, 0.3978], ["Ga", 0.3333, 0.1667, 0.3978], ["Ga", 0.5, 0.5, 0.3978], ["Ga", 0.6667, 0.8333, 0.3978], ["Ga", 0.5, 0.0, 0.3978], ["Ga", 0.6667, 0.3333, 0.3978], ["Ga", 0.8333, 0.6667, 0.3978], ["Ga", 0.8333, 0.1667, 0.3978], ["N", 0.1667, 0.6667, 0.3834], ["N", 0.3333, 1.0, 0.3834], ["N", 0.1667, 0.1667, 0.3834], ["N", 0.3333, 0.5, 0.3834], ["N", 0.5, 0.8333, 0.3834], ["N", 0.5, 0.3333, 0.3834], ["N", 0.6667, 0.6667, 0.3834], ["N", 0.8333, 1.0, 0.3834], ["N", 0.6667, 0.1667, 0.3834], ["N", 0.8333, 0.5, 0.3834], ["N", 0.0, 0.8333, 0.3834], ["N", 1.0, 0.3333, 0.3834], ["H", 0.3333, 1.0, 0.3604], ["H", 0.1667, 0.1667, 0.3604], ["H", 0.3333, 0.5, 0.3604], ["H", 0.5, 0.8333, 0.3604], ["H", 0.6667, 0.6667, 0.3604], ["H", 0.6667, 0.1667, 0.3604], ["H", 0.8333, 0.5, 0.3604], ["H", 0.0, 0.8333, 0.3604], ["H", 1.0, 0.3333, 0.3604], ["Ga", 0.0049, 0.5043, 0.0009], ["Ga", 0.1683, 0.8331, 0.0007], ["Ga", 0.0025, 0.9992, 0.0007], ["Ga", 0.1668, 0.335, 0.9951], ["Ga", 0.3326, 0.6634, 0.9995], ["Ga", 0.3355, 0.1676, 0.9996], ["Ga", 0.4987, 0.4991, 1.0], ["Ga", 0.665, 0.8297, 0.0023], ["Ga", 0.4968, 0.0027, 0.0059], ["Ga", 0.6721, 0.3377, 0.001], ["Ga", 0.8383, 0.6686, 0.9994], ["Ga", 0.825, 0.1602, 0.0003], ["N", 0.1706, 0.6688, 0.0151], ["N", 0.3283, 0.001, 0.0161], ["N", 0.1685, 0.1708, 0.0125], ["N", 0.331, 0.4966, 0.0141], ["N", 0.4977, 0.8317, 0.0155], ["N", 0.5021, 0.3341, 0.0141], ["N", 0.6686, 0.6639, 0.0138], ["N", 0.8342, 0.9979, 0.0145], ["N", 0.6667, 0.1704, 0.0162], ["N", 0.8378, 0.5037, 0.0151], ["N", 0.0019, 0.833, 0.0151], ["N", 0.9974, 0.3299, 0.012], ["Ga", 0.1677, 0.6673, 0.0587], ["Ga", 0.3314, 0.0002, 0.0594], ["Ga", 0.1674, 0.1683, 0.0574], ["Ga", 0.3324, 0.499, 0.0579], ["Ga", 0.4989, 0.8317, 0.0592], ["Ga", 0.5002, 0.3333, 0.0582], ["Ga", 0.6672, 0.6656, 0.0583], ["Ga", 0.8339, 0.9999, 0.0586], ["Ga", 0.6678, 0.1683, 0.0596], ["Ga", 0.8343, 0.501, 0.0587], ["Ga", 0.0002, 0.8329, 0.0586], ["Ga", 0.0006, 0.3329, 0.0573], ["N", 0.0, 0.5, 0.0729], ["N", 0.1667, 0.8333, 0.0729], ["N", 0.0, 0.0, 0.0729], ["N", 0.1667, 0.3333, 0.0729], ["N", 0.3333, 0.6667, 0.0729], ["N", 0.3333, 0.1667, 0.0729], ["N", 0.5, 0.5, 0.0729], ["N", 0.6667, 0.8333, 0.0729], ["N", 0.5, 0.0, 0.0729], ["N", 0.6667, 0.3333, 0.0729], ["N", 0.8333, 0.6667, 0.0729], ["N", 0.8333, 0.1667, 0.0729], ["Ga", 0.0, 0.5, 0.117], ["Ga", 0.1667, 0.8333, 0.117], ["Ga", 0.0, 0.0, 0.117], ["Ga", 0.1667, 0.3333, 0.117], ["Ga", 0.3333, 0.6667, 0.117], ["Ga", 0.3333, 0.1667, 0.117], ["Ga", 0.5, 0.5, 0.117], ["Ga", 0.6667, 0.8333, 0.117], ["Ga", 0.5, 0.0, 0.117], ["Ga", 0.6667, 0.3333, 0.117], ["Ga", 0.8333, 0.6667, 0.117], ["Ga", 0.8333, 0.1667, 0.117], ["N", 0.1667, 0.6667, 0.1314], ["N", 0.3333, 1.0, 0.1314], ["N", 0.1667, 0.1667, 0.1314], ["N", 0.3333, 0.5, 0.1314], ["N", 0.5, 0.8333, 0.1314], ["N", 0.5, 0.3333, 0.1314], ["N", 0.6667, 0.6667, 0.1314], ["N", 0.8333, 1.0, 0.1314], ["N", 0.6667, 0.1667, 0.1314], ["N", 0.8333, 0.5, 0.1314], ["N", 0.0, 0.8333, 0.1314], ["N", 1.0, 0.3333, 0.1314], ["Ga", 0.1667, 0.6667, 0.1754], ["Ga", 0.3333, 1.0, 0.1754], ["Ga", 0.1667, 0.1667, 0.1754], ["Ga", 0.3333, 0.5, 0.1754], ["Ga", 0.5, 0.8333, 0.1754], ["Ga", 0.5, 0.3333, 0.1754], ["Ga", 0.6667, 0.6667, 0.1754], ["Ga", 0.8333, 1.0, 0.1754], ["Ga", 0.6667, 0.1667, 0.1754], ["Ga", 0.8333, 0.5, 0.1754], ["Ga", 0.0, 0.8333, 0.1754], ["Ga", 1.0, 0.3333, 0.1754], ["N", 0.0, 0.5, 0.1898], ["N", 0.1667, 0.8333, 0.1898], ["N", 0.0, 0.0, 0.1898], ["N", 0.1667, 0.3333, 0.1898], ["N", 0.3333, 0.6667, 0.1898], ["N", 0.3333, 0.1667, 0.1898], ["N", 0.5, 0.5, 0.1898], ["N", 0.6667, 0.8333, 0.1898], ["N", 0.5, 0.0, 0.1898], ["N", 0.6667, 0.3333, 0.1898], ["N", 0.8333, 0.6667, 0.1898], ["N", 0.8333, 0.1667, 0.1898], ["Ga", 0.0, 0.5, 0.2339], ["Ga", 0.1667, 0.8333, 0.2339], ["Ga", 0.0, 0.0, 0.2339], ["Ga", 0.1667, 0.3333, 0.2339], ["Ga", 0.3333, 0.6667, 0.2339], ["Ga", 0.3333, 0.1667, 0.2339], ["Ga", 0.5, 0.5, 0.2339], ["Ga", 0.6667, 0.8333, 0.2339], ["Ga", 0.5, 0.0, 0.2339], ["Ga", 0.6667, 0.3333, 0.2339], ["Ga", 0.8333, 0.6667, 0.2339], ["Ga", 0.8333, 0.1667, 0.2339], ["N", 0.1667, 0.6667, 0.2483], ["N", 0.3333, 1.0, 0.2483], ["N", 0.1667, 0.1667, 0.2483], ["N", 0.3333, 0.5, 0.2483], ["N", 0.5, 0.8333, 0.2483], ["N", 0.5, 0.3333, 0.2483], ["N", 0.6667, 0.6667, 0.2483], ["N", 0.8333, 1.0, 0.2483], ["N", 0.6667, 0.1667, 0.2483], ["N", 0.8333, 0.5, 0.2483], ["N", 0.0, 0.8333, 0.2483], ["N", 1.0, 0.3333, 0.2483], ["H", 0.3333, 1.0, 0.2713], ["H", 0.1667, 0.1667, 0.2713], ["H", 0.3333, 0.5, 0.2713], ["H", 0.5, 0.8333, 0.2713], ["H", 0.6667, 0.6667, 0.2713], ["H", 0.6667, 0.1667, 0.2713], ["H", 0.8333, 0.5, 0.2713], ["H", 0.0, 0.8333, 0.2713], ["H", 1.0, 0.3333, 0.2713], ["O", 0.1816, 0.6857, 0.7172], ["Ta", 0.0253, 0.9988, 0.8646], ["N", 0.4968, 0.9867, 0.675], ["Ta", 0.1497, 0.4821, 0.6963], ["O", 0.5916, 0.4528, 0.7838], ["Ta", 0.8018, 0.3286, 0.7044], ["O", 0.4209, 0.6804, 0.8381], ["O", 0.7581, 0.7497, 0.7386], ["N", 0.5047, 0.1732, 0.9068], ["O", 0.9365, 0.8993, 0.9015], ["O", 0.592, 0.9285, 0.8576], ["O", 0.1488, 0.3442, 0.6727], ["Ta", 0.471, 0.3098, 0.8056], ["O", 0.3757, 0.4022, 0.8332], ["O", 0.2939, 0.5419, 0.7274], ["O", 0.8954, 0.3608, 0.9143], ["Ta", 0.364, 0.0252, 0.9312], ["Ta", 0.6475, 0.9689, 0.699], ["O", 0.8729, 0.6829, 0.9575], ["O", 0.2099, 0.774, 0.831], ["O", 0.4831, 0.0013, 0.9645], ["O", 0.8896, 0.3044, 0.7785], ["N", 0.8374, 0.6006, 0.8508], ["O", 0.2047, 0.4167, 0.8962], ["O", 0.8306, 0.9518, 0.8472], ["O", 0.1478, 0.411, 0.8055], ["O", 0.7406, 0.211, 0.8592], ["O", 0.8867, 0.6065, 0.7868], ["Mg", 0.7292, 0.5393, 0.7504], ["O", 0.4398, 0.6665, 0.9082], ["O", 0.3648, 0.1626, 0.6696], ["N", 0.4944, 0.1523, 0.791], ["O", 0.8328, 0.0078, 0.7179], ["O", 0.3138, 0.634, 0.9584], ["O", 0.9737, 0.1597, 0.8834], ["Ta", 0.0527, 0.6795, 0.8613], ["N", 0.6867, 0.7199, 0.8043], ["O", 0.0785, 0.1212, 0.8267], ["O", 0.9991, 0.0022, 0.6728], ["Ta", 0.6479, 0.7926, 0.7646], ["N", 0.5349, 0.8124, 0.7261], ["Mg", 0.3934, 0.7695, 0.8777], ["Ta", 0.517, 0.3438, 0.6982], ["O", 0.9563, 0.893, 0.7893], ["N", 0.4033, 0.164, 0.7223], ["O", 0.0331, 0.148, 0.7596], ["O", 0.4298, 0.8966, 0.9162], ["Ta", 0.3296, 0.9331, 0.8088], ["O", 0.8792, 0.5317, 0.7241], ["Ta", 0.8916, 0.866, 0.701], ["Ta", 0.3569, 0.5098, 0.9306], ["Ta", 0.8554, 0.1391, 0.7546], ["O", 0.7205, 0.0013, 0.9079], ["O", 0.0124, 0.9749, 0.9598], ["Ta", 0.3366, 0.7289, 0.7464], ["O", 0.0197, 0.5397, 0.9597], ["O", 0.5581, 0.4963, 0.7228], ["O", 0.6895, 0.8471, 0.6737], ["Mg", 0.1958, 0.6895, 0.9338], ["O", 0.4818, 0.4856, 0.9583], ["N", 0.4382, 0.4123, 0.9005], ["N", 0.6932, 0.1331, 0.7288], ["O", 0.6246, 0.8136, 0.9612], ["Ta", 0.5227, 0.1322, 0.7489], ["N", 0.6742, 0.3505, 0.6757], ["O", 0.1936, 0.6863, 0.8874], ["N", 0.0321, 0.848, 0.8464], ["O", 0.7595, 0.1049, 0.9614], ["O", 0.7071, 0.4802, 0.9093], ["Ta", 0.5538, 0.1771, 0.8661], ["O", 0.3229, 0.6247, 0.6728], ["Ta", 0.1103, 0.0818, 0.7886], ["O", 0.3805, 0.9351, 0.7314], ["O", 0.1812, 0.8511, 0.6722], ["Ta", 0.009, 0.6742, 0.6989], ["Mg", 0.47, 0.5997, 0.7008], ["O", 0.3665, 0.1657, 0.9582], ["Ta", 0.7857, 0.0735, 0.8705], ["N", 0.64, 0.6781, 0.8705], ["Mg", 0.0294, 0.2935, 0.9192], ["Ta", 0.6641, 0.521, 0.8713], ["Ta", 0.0118, 0.8443, 0.9335], ["Ta", 0.297, 0.3424, 0.8727], ["O", 0.1709, 0.348, 0.9531], ["O", 0.0314, 0.8477, 0.7207], ["O", 0.4096, 0.8666, 0.7816], ["Ta", 0.8671, 0.7243, 0.8127], ["O", 0.2975, 0.2416, 0.7851], ["O", 0.4488, 0.6613, 0.7733], ["N", 0.5606, 0.3348, 0.8481], ["O", 0.1928, 0.9477, 0.9101], ["O", 0.7019, 0.3731, 0.9599], ["O", 0.2124, 0.1473, 0.8758], ["Mg", 0.5287, 0.3496, 0.9354], ["Ta", 0.6172, 0.7753, 0.8402], ["O", 0.0115, 0.5196, 0.8366], ["O", 0.7958, 0.1788, 0.6749], ["Ta", 0.0333, 0.4754, 0.7964], ["O", 0.2116, 0.9735, 0.7879], ["N", 0.0028, 0.5158, 0.6745], ["Ta", 0.8626, 0.4867, 0.9334], ["N", 0.7339, 0.9842, 0.7775], ["O", 0.4666, 0.4539, 0.6709], ["O", 0.6553, 0.3291, 0.7343], ["O", 0.1705, 0.6248, 0.7735], ["O", 0.9794, 0.6639, 0.9082], ["Mg", 0.3475, 0.5341, 0.8073], ["O", 0.4048, 0.0257, 0.8471], ["Ta", 0.6078, 0.9513, 0.9424], ["O", 0.1808, 0.842, 0.9582], ["O", 0.9808, 0.3459, 0.7202], ["N", 0.8684, 0.707, 0.6762], ["Ta", 0.3442, 0.9987, 0.6922]]}, "structure_after_r2scan": {"lattice_angstrom": [[9.567, 5.524, 0.0], [-9.567, 5.524, 0.0], [0.0, 0.0, 44.414]], "sites_fractional": [["Ga", 0.9977, 0.5011, 0.6313], ["Ga", 0.1647, 0.8326, 0.6294], ["Ga", 0.0001, 0.0016, 0.6318], ["Ga", 0.1642, 0.3333, 0.6315], ["Ga", 0.3309, 0.6618, 0.6324], ["Ga", 0.3351, 0.167, 0.6286], ["Ga", 0.493, 0.4926, 0.6305], ["Ga", 0.6682, 0.8336, 0.6312], ["Ga", 0.4998, 0.9987, 0.6313], ["Ga", 0.6662, 0.3348, 0.6328], ["Ga", 0.8326, 0.6681, 0.6339], ["Ga", 0.8294, 0.1702, 0.6338], ["N", 0.1672, 0.6669, 0.617], ["N", 0.3329, 0.9977, 0.6162], ["N", 0.1666, 0.1676, 0.6176], ["N", 0.3301, 0.497, 0.6163], ["N", 0.4989, 0.8302, 0.6179], ["N", 0.5018, 0.3326, 0.6159], ["N", 0.6639, 0.6639, 0.6185], ["N", 0.8331, 0.0043, 0.6181], ["N", 0.6639, 0.1673, 0.6174], ["N", 0.8315, 0.5024, 0.6176], ["N", 0.9982, 0.8342, 0.617], ["N", 0.9959, 0.3324, 0.6175], ["Ga", 0.167, 0.6664, 0.5732], ["Ga", 0.3337, 0.9994, 0.5726], ["Ga", 0.1663, 0.167, 0.5733], ["Ga", 0.3328, 0.4997, 0.573], ["Ga", 0.4995, 0.8326, 0.5736], ["Ga", 0.5014, 0.3338, 0.5727], ["Ga", 0.6668, 0.6662, 0.5739], ["Ga", 0.8334, 0.0015, 0.5738], ["Ga", 0.6667, 0.1673, 0.5736], ["Ga", 0.8328, 0.5005, 0.5738], ["Ga", 0.9992, 0.8332, 0.5733], ["Ga", 0.9989, 0.3328, 0.5737], ["N", 0.0, 0.5, 0.5588], ["N", 0.1667, 0.8333, 0.5588], ["N", 0.0, 0.0, 0.5588], ["N", 0.1667, 0.3333, 0.5588], ["N", 0.3333, 0.6667, 0.5588], ["N", 0.3333, 0.1667, 0.5588], ["N", 0.5, 0.5, 0.5588], ["N", 0.6667, 0.8333, 0.5588], ["N", 0.5, 0.0, 0.5588], ["N", 0.6667, 0.3333, 0.5588], ["N", 0.8333, 0.6667, 0.5588], ["N", 0.8333, 0.1667, 0.5588], ["Ga", 0.0, 0.5, 0.5148], ["Ga", 0.1667, 0.8333, 0.5148], ["Ga", 0.0, 0.0, 0.5148], ["Ga", 0.1667, 0.3333, 0.5148], ["Ga", 0.3333, 0.6667, 0.5148], ["Ga", 0.3333, 0.1667, 0.5148], ["Ga", 0.5, 0.5, 0.5148], ["Ga", 0.6667, 0.8333, 0.5148], ["Ga", 0.5, 0.0, 0.5148], ["Ga", 0.6667, 0.3333, 0.5148], ["Ga", 0.8333, 0.6667, 0.5148], ["Ga", 0.8333, 0.1667, 0.5148], ["N", 0.1667, 0.6667, 0.5004], ["N", 0.3333, 1.0, 0.5004], ["N", 0.1667, 0.1667, 0.5004], ["N", 0.3333, 0.5, 0.5004], ["N", 0.5, 0.8333, 0.5004], ["N", 0.5, 0.3333, 0.5004], ["N", 0.6667, 0.6667, 0.5004], ["N", 0.8333, 1.0, 0.5004], ["N", 0.6667, 0.1667, 0.5004], ["N", 0.8333, 0.5, 0.5004], ["N", 0.0, 0.8333, 0.5004], ["N", 1.0, 0.3333, 0.5004], ["Ga", 0.1667, 0.6667, 0.4563], ["Ga", 0.3333, 1.0, 0.4563], ["Ga", 0.1667, 0.1667, 0.4563], ["Ga", 0.3333, 0.5, 0.4563], ["Ga", 0.5, 0.8333, 0.4563], ["Ga", 0.5, 0.3333, 0.4563], ["Ga", 0.6667, 0.6667, 0.4563], ["Ga", 0.8333, 1.0, 0.4563], ["Ga", 0.6667, 0.1667, 0.4563], ["Ga", 0.8333, 0.5, 0.4563], ["Ga", 0.0, 0.8333, 0.4563], ["Ga", 1.0, 0.3333, 0.4563], ["N", 0.0, 0.5, 0.4419], ["N", 0.1667, 0.8333, 0.4419], ["N", 0.0, 0.0, 0.4419], ["N", 0.1667, 0.3333, 0.4419], ["N", 0.3333, 0.6667, 0.4419], ["N", 0.3333, 0.1667, 0.4419], ["N", 0.5, 0.5, 0.4419], ["N", 0.6667, 0.8333, 0.4419], ["N", 0.5, 0.0, 0.4419], ["N", 0.6667, 0.3333, 0.4419], ["N", 0.8333, 0.6667, 0.4419], ["N", 0.8333, 0.1667, 0.4419], ["Ga", 0.0, 0.5, 0.3978], ["Ga", 0.1667, 0.8333, 0.3978], ["Ga", 0.0, 0.0, 0.3978], ["Ga", 0.1667, 0.3333, 0.3978], ["Ga", 0.3333, 0.6667, 0.3978], ["Ga", 0.3333, 0.1667, 0.3978], ["Ga", 0.5, 0.5, 0.3978], ["Ga", 0.6667, 0.8333, 0.3978], ["Ga", 0.5, 0.0, 0.3978], ["Ga", 0.6667, 0.3333, 0.3978], ["Ga", 0.8333, 0.6667, 0.3978], ["Ga", 0.8333, 0.1667, 0.3978], ["N", 0.1667, 0.6667, 0.3834], ["N", 0.3333, 1.0, 0.3834], ["N", 0.1667, 0.1667, 0.3834], ["N", 0.3333, 0.5, 0.3834], ["N", 0.5, 0.8333, 0.3834], ["N", 0.5, 0.3333, 0.3834], ["N", 0.6667, 0.6667, 0.3834], ["N", 0.8333, 1.0, 0.3834], ["N", 0.6667, 0.1667, 0.3834], ["N", 0.8333, 0.5, 0.3834], ["N", 0.0, 0.8333, 0.3834], ["N", 1.0, 0.3333, 0.3834], ["H", 0.3333, 1.0, 0.3604], ["H", 0.1667, 0.1667, 0.3604], ["H", 0.3333, 0.5, 0.3604], ["H", 0.5, 0.8333, 0.3604], ["H", 0.6667, 0.6667, 0.3604], ["H", 0.6667, 0.1667, 0.3604], ["H", 0.8333, 0.5, 0.3604], ["H", 0.0, 0.8333, 0.3604], ["H", 1.0, 0.3333, 0.3604], ["Ga", 0.0055, 0.505, 0.0004], ["Ga", 0.1693, 0.8331, 0.0005], ["Ga", 0.0038, 0.9993, 0.0004], ["Ga", 0.1671, 0.3352, 0.9955], ["Ga", 0.3334, 0.6625, 0.9999], ["Ga", 0.337, 0.1681, 0.9991], ["Ga", 0.4991, 0.4988, 0.9996], ["Ga", 0.666, 0.831, 0.0017], ["Ga", 0.4986, 0.0035, 0.0057], ["Ga", 0.6735, 0.3383, 0.0007], ["Ga", 0.8397, 0.6693, 0.9992], ["Ga", 0.8284, 0.1624, 0.0002], ["N", 0.1713, 0.6687, 0.0151], ["N", 0.3301, 0.0013, 0.0158], ["N", 0.17, 0.1709, 0.0125], ["N", 0.3321, 0.4961, 0.0144], ["N", 0.4987, 0.8323, 0.0154], ["N", 0.5035, 0.3344, 0.014], ["N", 0.6692, 0.6649, 0.0134], ["N", 0.8355, 0.9985, 0.0143], ["N", 0.669, 0.1711, 0.016], ["N", 0.8391, 0.5045, 0.015], ["N", 0.0033, 0.8334, 0.0152], ["N", 0.9992, 0.3317, 0.0123], ["Ga", 0.1675, 0.6672, 0.0585], ["Ga", 0.3315, 0.0002, 0.0592], ["Ga", 0.1676, 0.1683, 0.0573], ["Ga", 0.3326, 0.4988, 0.058], ["Ga", 0.499, 0.8319, 0.059], ["Ga", 0.5004, 0.3334, 0.058], ["Ga", 0.6672, 0.6657, 0.058], ["Ga", 0.834, 1.0, 0.0584], ["Ga", 0.668, 0.1685, 0.0593], ["Ga", 0.8344, 0.501, 0.0585], ["Ga", 0.0003, 0.833, 0.0585], ["Ga", 0.0007, 0.3333, 0.0573], ["N", 0.0, 0.5, 0.0729], ["N", 0.1667, 0.8333, 0.0729], ["N", 0.0, 0.0, 0.0729], ["N", 0.1667, 0.3333, 0.0729], ["N", 0.3333, 0.6667, 0.0729], ["N", 0.3333, 0.1667, 0.0729], ["N", 0.5, 0.5, 0.0729], ["N", 0.6667, 0.8333, 0.0729], ["N", 0.5, 0.0, 0.0729], ["N", 0.6667, 0.3333, 0.0729], ["N", 0.8333, 0.6667, 0.0729], ["N", 0.8333, 0.1667, 0.0729], ["Ga", 0.0, 0.5, 0.117], ["Ga", 0.1667, 0.8333, 0.117], ["Ga", 0.0, 0.0, 0.117], ["Ga", 0.1667, 0.3333, 0.117], ["Ga", 0.3333, 0.6667, 0.117], ["Ga", 0.3333, 0.1667, 0.117], ["Ga", 0.5, 0.5, 0.117], ["Ga", 0.6667, 0.8333, 0.117], ["Ga", 0.5, 0.0, 0.117], ["Ga", 0.6667, 0.3333, 0.117], ["Ga", 0.8333, 0.6667, 0.117], ["Ga", 0.8333, 0.1667, 0.117], ["N", 0.1667, 0.6667, 0.1314], ["N", 0.3333, 1.0, 0.1314], ["N", 0.1667, 0.1667, 0.1314], ["N", 0.3333, 0.5, 0.1314], ["N", 0.5, 0.8333, 0.1314], ["N", 0.5, 0.3333, 0.1314], ["N", 0.6667, 0.6667, 0.1314], ["N", 0.8333, 1.0, 0.1314], ["N", 0.6667, 0.1667, 0.1314], ["N", 0.8333, 0.5, 0.1314], ["N", 0.0, 0.8333, 0.1314], ["N", 1.0, 0.3333, 0.1314], ["Ga", 0.1667, 0.6667, 0.1754], ["Ga", 0.3333, 1.0, 0.1754], ["Ga", 0.1667, 0.1667, 0.1754], ["Ga", 0.3333, 0.5, 0.1754], ["Ga", 0.5, 0.8333, 0.1754], ["Ga", 0.5, 0.3333, 0.1754], ["Ga", 0.6667, 0.6667, 0.1754], ["Ga", 0.8333, 1.0, 0.1754], ["Ga", 0.6667, 0.1667, 0.1754], ["Ga", 0.8333, 0.5, 0.1754], ["Ga", 0.0, 0.8333, 0.1754], ["Ga", 1.0, 0.3333, 0.1754], ["N", 0.0, 0.5, 0.1898], ["N", 0.1667, 0.8333, 0.1898], ["N", 0.0, 0.0, 0.1898], ["N", 0.1667, 0.3333, 0.1898], ["N", 0.3333, 0.6667, 0.1898], ["N", 0.3333, 0.1667, 0.1898], ["N", 0.5, 0.5, 0.1898], ["N", 0.6667, 0.8333, 0.1898], ["N", 0.5, 0.0, 0.1898], ["N", 0.6667, 0.3333, 0.1898], ["N", 0.8333, 0.6667, 0.1898], ["N", 0.8333, 0.1667, 0.1898], ["Ga", 0.0, 0.5, 0.2339], ["Ga", 0.1667, 0.8333, 0.2339], ["Ga", 0.0, 0.0, 0.2339], ["Ga", 0.1667, 0.3333, 0.2339], ["Ga", 0.3333, 0.6667, 0.2339], ["Ga", 0.3333, 0.1667, 0.2339], ["Ga", 0.5, 0.5, 0.2339], ["Ga", 0.6667, 0.8333, 0.2339], ["Ga", 0.5, 0.0, 0.2339], ["Ga", 0.6667, 0.3333, 0.2339], ["Ga", 0.8333, 0.6667, 0.2339], ["Ga", 0.8333, 0.1667, 0.2339], ["N", 0.1667, 0.6667, 0.2483], ["N", 0.3333, 1.0, 0.2483], ["N", 0.1667, 0.1667, 0.2483], ["N", 0.3333, 0.5, 0.2483], ["N", 0.5, 0.8333, 0.2483], ["N", 0.5, 0.3333, 0.2483], ["N", 0.6667, 0.6667, 0.2483], ["N", 0.8333, 1.0, 0.2483], ["N", 0.6667, 0.1667, 0.2483], ["N", 0.8333, 0.5, 0.2483], ["N", 0.0, 0.8333, 0.2483], ["N", 1.0, 0.3333, 0.2483], ["H", 0.3333, 1.0, 0.2713], ["H", 0.1667, 0.1667, 0.2713], ["H", 0.3333, 0.5, 0.2713], ["H", 0.5, 0.8333, 0.2713], ["H", 0.6667, 0.6667, 0.2713], ["H", 0.6667, 0.1667, 0.2713], ["H", 0.8333, 0.5, 0.2713], ["H", 0.0, 0.8333, 0.2713], ["H", 1.0, 0.3333, 0.2713], ["O", 0.1725, 0.6811, 0.7183], ["Ta", 0.0193, 0.9934, 0.8639], ["N", 0.49, 0.9813, 0.6749], ["Ta", 0.1432, 0.4793, 0.696], ["O", 0.5807, 0.4471, 0.7835], ["Ta", 0.7929, 0.3189, 0.705], ["O", 0.4132, 0.6754, 0.8384], ["O", 0.7501, 0.741, 0.7387], ["N", 0.508, 0.17, 0.9058], ["O", 0.9374, 0.9002, 0.9017], ["O", 0.5858, 0.9249, 0.857], ["O", 0.1427, 0.3415, 0.6726], ["Ta", 0.4634, 0.3058, 0.8059], ["O", 0.3729, 0.3996, 0.8336], ["O", 0.2843, 0.5355, 0.7275], ["O", 0.8924, 0.3642, 0.9131], ["Ta", 0.3677, 0.0266, 0.9306], ["Ta", 0.6357, 0.9603, 0.6997], ["O", 0.8755, 0.6832, 0.9577], ["O", 0.2041, 0.7703, 0.8308], ["O", 0.4961, 0.0162, 0.9643], ["O", 0.8821, 0.2915, 0.7795], ["N", 0.832, 0.5965, 0.8509], ["O", 0.1959, 0.4063, 0.8967], ["O", 0.8231, 0.9423, 0.8472], ["O", 0.1412, 0.4001, 0.807], ["O", 0.7393, 0.2096, 0.8561], ["O", 0.8723, 0.6003, 0.7859], ["Mg", 0.7215, 0.5322, 0.7503], ["O", 0.4212, 0.6526, 0.9073], ["O", 0.3613, 0.159, 0.6697], ["N", 0.4866, 0.1469, 0.7914], ["O", 0.8221, 0.9997, 0.718], ["O", 0.3137, 0.6287, 0.9591], ["O", 0.9679, 0.158, 0.8825], ["Ta", 0.0495, 0.6767, 0.861], ["N", 0.6754, 0.7115, 0.8045], ["O", 0.0679, 0.1164, 0.8262], ["O", 0.9937, 0.9988, 0.6731], ["Ta", 0.6393, 0.7827, 0.7645], ["N", 0.5258, 0.8024, 0.7261], ["Mg", 0.3888, 0.7671, 0.8775], ["Ta", 0.509, 0.3371, 0.6981], ["O", 0.9479, 0.8856, 0.7897], ["N", 0.3946, 0.1585, 0.7228], ["O", 0.0246, 0.1388, 0.759], ["O", 0.4273, 0.8903, 0.9179], ["Ta", 0.3233, 0.9304, 0.8086], ["O", 0.8697, 0.5245, 0.7235], ["Ta", 0.8841, 0.8621, 0.7008], ["Ta", 0.3479, 0.5002, 0.9308], ["Ta", 0.8455, 0.128, 0.7552], ["O", 0.7173, 0.0091, 0.9063], ["O", 0.016, 0.9752, 0.9599], ["Ta", 0.3282, 0.7225, 0.7469], ["O", 0.0194, 0.5382, 0.9593], ["O", 0.5485, 0.4873, 0.723], ["O", 0.6845, 0.8463, 0.6735], ["Mg", 0.2069, 0.6935, 0.9337], ["O", 0.4782, 0.4809, 0.9582], ["N", 0.4279, 0.4, 0.901], ["N", 0.6853, 0.125, 0.7291], ["O", 0.6297, 0.8226, 0.9606], ["Ta", 0.5149, 0.1271, 0.7491], ["N", 0.668, 0.3459, 0.6761], ["O", 0.1895, 0.6855, 0.8874], ["N", 0.0268, 0.8429, 0.8461], ["O", 0.7752, 0.1161, 0.9603], ["O", 0.7034, 0.4822, 0.9094], ["Ta", 0.5517, 0.1719, 0.8644], ["O", 0.3166, 0.6221, 0.6729], ["Ta", 0.1019, 0.0747, 0.7885], ["O", 0.3768, 0.9302, 0.731], ["O", 0.1755, 0.8469, 0.6722], ["Ta", 0.0008, 0.6691, 0.6992], ["Mg", 0.4592, 0.5905, 0.7015], ["O", 0.367, 0.1653, 0.9579], ["Ta", 0.783, 0.0724, 0.8682], ["N", 0.6299, 0.6713, 0.8714], ["Mg", 0.0184, 0.2872, 0.9195], ["Ta", 0.6592, 0.517, 0.8712], ["Ta", 0.0146, 0.8449, 0.9332], ["Ta", 0.2887, 0.335, 0.8727], ["O", 0.1649, 0.3449, 0.9535], ["O", 0.0231, 0.8427, 0.7207], ["O", 0.4015, 0.861, 0.7815], ["Ta", 0.8563, 0.7163, 0.8126], ["O", 0.2887, 0.2355, 0.7859], ["O", 0.4391, 0.6543, 0.7733], ["N", 0.5563, 0.3304, 0.848], ["O", 0.1952, 0.9467, 0.9102], ["O", 0.7024, 0.3745, 0.9597], ["O", 0.206, 0.1395, 0.8751], ["Mg", 0.5281, 0.3477, 0.9349], ["Ta", 0.6092, 0.7685, 0.8406], ["O", 0.0054, 0.5147, 0.8365], ["O", 0.7909, 0.1767, 0.675], ["Ta", 0.0275, 0.4638, 0.7971], ["O", 0.2032, 0.9664, 0.7873], ["N", 0.0024, 0.5191, 0.6738], ["Ta", 0.8624, 0.4902, 0.9329], ["N", 0.7239, 0.9737, 0.778], ["O", 0.4582, 0.4477, 0.6709], ["O", 0.6485, 0.3214, 0.735], ["O", 0.1633, 0.6134, 0.7742], ["O", 0.9747, 0.665, 0.9075], ["Mg", 0.3409, 0.529, 0.8076], ["O", 0.3952, 0.0214, 0.8472], ["Ta", 0.6168, 0.963, 0.9422], ["O", 0.183, 0.8395, 0.9583], ["O", 0.9732, 0.3448, 0.7201], ["N", 0.8599, 0.7023, 0.6762], ["Ta", 0.3378, 0.9942, 0.6923]]}, "definitions": "The barrier for holes is the channel's valence edge less the insulator's, and that for electrons is the insulator's conduction edge less the channel's. By our own rule, the glass's valence edge passes over one filled level for every 20 anions, which in oxides usually puts it 0.2 to 0.7 eV under the highest, and with nitrogen can put it further. Its conduction edge passes over up to as many empty levels that are spread over fewer than ten atoms.", "run_times": ["r²SCAN and HSE06 on the channel's crystal (4 atoms): 11 s on 16 vCPUs (Intel Xeon).", "melt, quench and vibrations of the glass with PET-MAD, 6 runs (105 atoms): 1,422 to 2,024 s each on 4 vCPUs (AMD EPYC).", "r²SCAN relaxation of the glass in the DFT code, 6 runs (105 atoms): 217 to 990 s each on 16 vCPUs (Intel Xeon).", "levels of the glass in the DFT code, once with HSE06 and twice with dielectric-dependent PBE0, 6 runs (105 atoms): 327 to 1,261 s each on 16 vCPUs (Intel Xeon).", "melt and quench of the insulator on the channel with PET-MAD, 10 runs (281 atoms): 540 to 1,543 s each on 16 vCPUs (AMD EPYC, Intel Xeon).", "r²SCAN relaxation of the stack in the DFT code, 10 runs (371 atoms): 435 to 1,227 s each on 16 vCPUs (Intel Xeon)."]}